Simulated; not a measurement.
{"formula": "Bi2CuVO7", "space_group": "P-1", "property": "electric field gradients and quadrupole couplings", "method": {"name": "r²SCAN+U (U = 3 eV on Cu and 1 eV on V)", "program": "dft", "known_error": "In our tests on 74 crystals, none a known magnet or with a U, 83 quadrupole couplings lay typically 10% from the measured ones, but small ones can be far off, and in four salts with nearly degenerate d orbitals Fe's Mössbauer splittings were mostly 1.6 to 3 times too large."}, "notes": ["The gradients are for atoms at rest. Vzz is the tensor's principal value of largest size. A coupling is the size of eQVzz/h, for the isotope's tabulated quadrupole moment Q (Stone, IAEA, INDC(NDS)-0833, 2021, and for Bi arXiv:2503.19488). A site's number counts its element's sites in the structure's order. The gradients are calculated with harder PAW data than usual, which can change the gradients at elements other than Bi by about a tenth.", "Spin–orbit coupling is left out, which can move the gradients at and beside Bi. In our tests it moved some heavy elements' by next to nothing, and Bi's in Bi₂Se₃ by over half.", "The remaining notes are on the crystal's structure and ground state.", "r²SCAN+U puts Cu's and Ag's filled d levels too high, so such a compound's gap is typically 0.8 to 1.5 eV too narrow, and can close."], "caution": "Some of these results are doubtful; see the notes after them.", "values": {"sites": {"Bi1": {"Vzz_1e21_V_per_m2": 17.2, "asymmetry": 0.06, "Vzz_axis": "at 79° to its shortest bond (to O)", "isotope": "209Bi", "quadrupole_coupling_size_MHz": 175, "highest_NQR_line_MHz": 29.2}, "Bi2": {"Vzz_1e21_V_per_m2": -21.3, "asymmetry": 0.53, "Vzz_axis": "at 43° to its shortest bond (to O)", "isotope": "209Bi", "quadrupole_coupling_size_MHz": 217, "highest_NQR_line_MHz": 35.3}, "Cu1": {"Vzz_1e21_V_per_m2": -13.8, "asymmetry": 0.34, "isotope": "63Cu", "quadrupole_coupling_size_MHz": 73.6, "highest_NQR_line_MHz": 37.5}, "Cu2": {"Vzz_1e21_V_per_m2": -16.1, "asymmetry": 0.18, "isotope": "63Cu", "quadrupole_coupling_size_MHz": 85.6, "highest_NQR_line_MHz": 43.0}, "V": {"Vzz_1e21_V_per_m2": -3.02, "asymmetry": 0.43, "isotope": "51V", "quadrupole_coupling_size_MHz": 3.8, "highest_NQR_line_MHz": 0.798}, "O1": {"Vzz_1e21_V_per_m2": -14.3, "asymmetry": 0.93, "isotope": "17O", "quadrupole_coupling_size_MHz": 8.86, "highest_NQR_line_MHz": 2.37}, "O2": {"Vzz_1e21_V_per_m2": -4.33, "asymmetry": 0.17, "isotope": "17O", "quadrupole_coupling_size_MHz": 2.68, "highest_NQR_line_MHz": 0.799}, "O3": {"Vzz_1e21_V_per_m2": -2.74, "asymmetry": 0.1, "isotope": "17O", "quadrupole_coupling_size_MHz": 1.7, "highest_NQR_line_MHz": 0.508}, "O4": {"Vzz_1e21_V_per_m2": -0.74, "asymmetry": 0.17, "isotope": "17O", "quadrupole_coupling_size_MHz": 0.459, "highest_NQR_line_MHz": 0.137}, "O5": {"Vzz_1e21_V_per_m2": 0.67, "asymmetry": 0.85, "isotope": "17O", "quadrupole_coupling_size_MHz": 0.417, "highest_NQR_line_MHz": 0.113}, "O6": {"Vzz_1e21_V_per_m2": 7.27, "asymmetry": 0.48, "isotope": "17O", "quadrupole_coupling_size_MHz": 4.5, "highest_NQR_line_MHz": 1.3}, "O7": {"Vzz_1e21_V_per_m2": 7.98, "asymmetry": 0.38, "isotope": "17O", "quadrupole_coupling_size_MHz": 4.94, "highest_NQR_line_MHz": 1.44}}}, "structure": {"cell": {"a": 5.993, "b": 7.182, "c": 7.705, "alpha": 90.26, "beta": 107.3, "gamma": 107.55}, "sites": [["Bi", "2i", 0.4618, 0.1154, 0.773], ["Bi", "2i", 0.474, 0.3715, 0.2067], ["Cu", "1a", 0, 0, 0], ["Cu", "1c", 0, 0.5, 0], ["V", "2i", 0.1121, 0.7693, 0.4232], ["O", "2i", 0.0596, 0.2655, 0.064], ["O", "2i", 0.209, 0.3083, 0.6811], ["O", "2i", 0.2096, 0.7888, 0.6603], ["O", "2i", 0.2393, 0.995, 0.3686], ["O", "2i", 0.2507, 0.6246, 0.3514], ["O", "2i", 0.3271, 0.0689, 0.0224], ["O", "2i", 0.3376, 0.5968, 0.017]], "relaxed_in": "r²SCAN+U (U = 3 eV on Cu and 1 eV on V)", "starting_structure": "a calculated one from the Alexandria database"}, "ground_state": {"method": "r²SCAN+U", "program": "dft", "energy_above_hull_meV_per_atom": 73, "magnetic_order": "none"}, "notes_on_the_results": {"notes": ["By Löwdin's projections, Bi1's p orbital along the axis of Vzz holds 0.48 electrons, and the two across it 0.53 each on average; Bi2's p orbital along the axis of Vzz holds 0.56 electrons, and the two across it 0.50 each on average. These counts move charge from anions to cations, so they compare only between sites with like neighbours, and to about 0.03 electron. In our tests an imbalance of under 0.2 electron followed the gradient poorly.", "Where the asymmetry is near 1, Vzz's sign and axis say little.", "The remaining notes are on the crystal's structure and ground state.", "Spin–orbit coupling takes the ground state's density of states at the Fermi level from 0.00 to 0.08 per eV per atom."]}, "run_times": {"this_property": ["r²SCAN+U single point with electric field gradients (22 atoms, 648 k-points, 800 eV cutoff): 2.4 min on 32 vCPUs (AMD EPYC).", "r²SCAN+U single point with electric field gradients (22 atoms, 324 k-points, 800 eV cutoff): 1.9 min on 16 vCPUs (AMD EPYC).", "r²SCAN+U single point (22 atoms, 324 k-points): 78 s on 16 vCPUs (AMD EPYC).", "Together these used 2.1 vCPU-hours."]}}